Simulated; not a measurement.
{"formula": "Dy2Al", "space_group": "Pnma", "property": "electric field gradients and quadrupole couplings", "method": {"name": "r²SCAN", "program": "our DFT code", "known_error": "In our tests on 74 crystals, 83 quadrupole couplings of various elements lay typically 10% from the measured ones, and within 25% four times in five, though small ones can be far off."}, "notes": ["The gradients are for atoms at rest. Vzz is the tensor's principal value of largest size. A coupling is the size of eQVzz/h, for the isotope's tabulated quadrupole moment Q (Stone, IAEA, INDC(NDS)-0833, 2021). A site's number counts its element's sites in the structure's order.", "In our tests on five metals of lanthanides with 4f in the core, each relaxed in both codes, our DFT code's and VASP's gradients at atoms other than the lanthanide and Pt differed by up to a quarter, and small ones and their asymmetries by more.", "Any hyperfine field from the 4f moments of Dy is left out.", "The remaining notes are on the crystal's structure and ground state.", "Dy is calculated as trivalent, with its 4f electrons held in the core, so their moment and levels are left out. Its PAW file is pslibrary's, regenerated with an added f projector that was set by agreement with VASP."], "caution": "Some of these results are doubtful; see the notes after them.", "structure": {"cell": {"a": 6.536, "b": 5.088, "c": 9.417}, "sites": [["Dy", "4c", 0.0255, 0.25, 0.2091], ["Dy", "4c", 0.1909, 0.25, 0.5737], ["Al", "4c", 0.2109, 0.25, 0.8972]], "relaxed_in": "r²SCAN", "starting_structure": "a calculated one from the Materials Project"}, "values": {"sites": {"Dy1": {"Vzz_1e21_V_per_m2": null}, "Dy2": {"Vzz_1e21_V_per_m2": null}, "Al": {"Vzz_1e21_V_per_m2": -0.97, "asymmetry": 0.53, "Vzz_axis": "along b", "isotope": "27Al", "quadrupole_coupling_size_MHz": 3.43, "highest_NQR_line_MHz": 0.981}}}, "ground_state": {"method": "r²SCAN", "program": "our DFT code", "energy_above_hull_meV_per_atom": 0, "magnetic_order_without_4f_moments": "none"}, "notes_on_the_results": {"notes": ["In 10²¹ V/m², Vzz comes out as +7.01 (asymmetry 0.24) at Dy1 and −3.02 (asymmetry 0.91) at Dy2. That isn't given as a value, since the 4f electrons are frozen as a round shell, which leaves out their own gradient.", "By Löwdin's projections, Al's p orbital along the axis of Vzz holds 0.88 electrons, and the two across it 0.82 each on average. These counts move charge from anions to cations, so they compare only between sites with like neighbours, and to about 0.03 electron. In our tests an imbalance of under 0.2 electron followed the gradient poorly.", "Where the asymmetry is near 1, Vzz's sign and axis say little.", "The remaining notes are on the crystal's structure and ground state.", "Learned potentials relaxed some other structures of this formula and put them higher, and DFT didn't calculate them, so one may still be lower."]}, "run_times": {"this_property": ["Our DFT code, r²SCAN single point with electric field gradients, 2 runs (12 atoms): 7 s (280 k-points) and 11 s (630 k-points) on 16 vCPUs (AMD EPYC).", "Our DFT code, r²SCAN single point (12 atoms, 280 k-points): 10 s on 16 vCPUs (AMD EPYC).", "Together these used 7.5 vCPU-minutes."]}}